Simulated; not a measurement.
{"formula": "CuAsSe", "space_group": "Pbcn", "property": "surface energy and work function", "of": {"face": "(1 0 0)", "termination": "CuSe, with As at 1.78 Å beneath it as cut"}, "method": {"name": "r²SCAN on a slab", "program": "dft", "known_error": "In our r²SCAN tests, work functions were 0.2 eV too low on average and up to 0.7 (37 faces of 16 crystals), and five elements' mean surface energies within 21% of measurement; compounds' are untested."}, "notes": ["The surface stress is rough: in our test on one face of a metal, it went from 0.8 to 1.9 N/m with the mesh and the thickness.", "The cut breaks 9.2 Cu–Se (2.40 Å) bonds per nm², for the two new faces together.", "The slab is bare and stoichiometric. A learned potential (PET-OMat) chose its cut and starting positions, from which r²SCAN relaxed it. A reconstruction may have been missed, and no other thickness was tried.", "The remaining notes are on the crystal's structure and ground state.", "r²SCAN puts Cu's and Ag's filled d levels too high, so such a compound's gap is typically 0.6 to 1.1 eV too narrow, and can close."], "caution": "Some of these results are doubtful; see the notes after them.", "values": {"surface_energy_J_per_m2": 0.35, "work_function_eV": null, "tensile_surface_stress_averaged_over_directions_N_per_m": 0.0, "outer_atoms_move_out_from_slab_middle_A": {"Se": 0.05, "Cu": -0.46}}, "structure": {"cell": {"a": 11.785, "b": 6.786, "c": 19.265}, "sites": [["Cu", "8d", 0.1674, 0.1843, 0.1396], ["Cu", "8d", 0.1684, 0.4759, 0.3056], ["Cu", "8d", 0.1699, 0.1426, 0.4714], ["As", "8d", 0.015, 0.0024, 0.684], ["As", "8d", 0.016, 0.3511, 0.8539], ["As", "8d", 0.0167, 0.3225, 0.5169], ["Se", "8d", 0.1656, 0.1434, 0.3471], ["Se", "8d", 0.1661, 0.4819, 0.6814], ["Se", "8d", 0.1665, 0.1874, 0.0152]], "relaxed_in": "r²SCAN", "starting_structure": "a measured one from the Crystallography Open Database", "slab": {"atoms": 72, "thickness_A": 11.8, "surface_cell": {"a": 6.79, "b": 19.27, "gamma": 90.0}}}, "ground_state": {"method": "r²SCAN", "program": "dft", "energy_above_hull_meV_per_atom": 0, "magnetic_order": "none"}, "notes_on_the_results": {"notes": ["The crystal has next to no gap, but the slab has one of 0.55 eV, and its Fermi level is taken at the middle of that. So its levels are unreliable, and aren't given as values.", "The atoms of so soft a crystal can stay where the learned potential left them, with forces under the limit, so the outer atoms' moves are unsure."]}, "run_times": {"this_property": ["The learned potential PET-OMat, first guess at the structure, which DFT may not use (72 atoms): 12 s on 4 vCPUs (AMD EPYC).", "The learned potential PET-OMat, screening and relaxations of candidate slabs, 2 runs (at most 112 atoms): 1.8 min (1 face) and 2.8 min (2 faces) on 16 vCPUs (AMD EPYC).", "r²SCAN relaxation in a fixed cell (72 atoms, 12 k-points, cell with vacuum, 5 steps): 8 s on one H100 GPU.", "r²SCAN relaxation in a fixed cell (72 atoms, 24 k-points, cell with vacuum, 6 steps): 4.0 min on 16 vCPUs (AMD EPYC).", "r²SCAN single point, 4 runs (72 atoms): from 2.2 min (24 k-points, cell with vacuum) to 5.4 min (160 k-points) on 16 vCPUs (AMD EPYC), summing to 14 min.", "r²SCAN single point with band energies (72 atoms, 24 k-points, bands at 10 k-points, cell with vacuum): 3.8 min on 16 vCPUs (AMD EPYC).", "Together these used 7.0 vCPU-hours and 8 s of an H100.", "These runs were for 2 cuts of its faces together."]}}